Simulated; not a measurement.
{"formula": "Sr3TeS2", "space_group": "Immm", "property": "point defect", "of": {"defect": "S on Te's site"}, "method": {"name": "HSE06 supercell at one k-point, with the atoms held where r²SCAN+rVV10 left them after a search in PBEsol, and corrected for its size", "program": "VASP 6.6.1, with our DFT code for the band gap and the permittivities, and pydefect 0.10.1 for the correction"}, "notes": ["Charges from +2 to −2 were calculated, in a supercell of 48 atoms whose images lie 10.8 Å apart. There, at one mean-value k-point, away from Γ, VASP relaxed 17 defect structures with PBEsol, and then, with r²SCAN+rVV10, the best at each charge that the defect held. A relaxation stops, often at its first step in the second functional, once it is predicted to gain under 4 meV more in the first or 8 meV in the second, and that gain is counted. One that runs out of steps may have up to 50 meV left. The size correction (after Kumagai and Oba) uses a static permittivity of 10.6 to 14.2 by axis.", "An electron that might trap itself beside it wasn't sought. Only the nearest neighbours are listed, so longer bonds may be left out.", "The remaining notes are on the crystal's structure and ground state.", "The gap in r²SCAN+rVV10 is typically 20 to 30% too narrow, by our tests.", "With spin–orbit coupling a gap in r²SCAN+rVV10 is usually too narrow, so it needn't be nearer the real one than the gap without."], "caution": "Some of these results are doubtful; see the notes after them.", "structure": {"cell": {"a": 4.384, "b": 6.296, "c": 13.246}, "sites": [["Sr", "2a", 0, 0, 0], ["Sr", "4i", 0, 0, 0.3176], ["Te", "2d", 0.5, 0, 0.5], ["S", "4j", 0.5, 0, 0.165]], "relaxed_in": "r²SCAN+rVV10", "starting_structure": "a calculated one from the Alexandria database"}, "values": {"host_band_gap_eV": 2.65, "stable_charges": [0], "transition_levels": []}, "ground_state": {"method": "r²SCAN+rVV10", "program": "our DFT code", "energy_above_hull_meV_per_atom": 55, "magnetic_order": "none"}, "notes_on_the_results": {"notes": ["VASP then ran HSE06 on one of the defect's structures and on the perfect cell, with the atoms held. Those are the states that were stable in r²SCAN or might become so, and the hybrid hasn't tested any other charge. The valence-band top is the perfect cell's highest level, moved by r²SCAN's step from its k-point to the true top, and the gap of 2.6 eV is HSE06's by our DFT code. These values leave out spin–orbit coupling, which narrows the ground state's gap by 0.10 eV.", "The defect is neutral at every Fermi level, with no level found in the gap. No positive state was found to be stable in the gap. No negative state was found to be stable in the gap.", "Counting from the valence-band top, the study from r²SCAN+rVV10's energies, in the same gap, has no level in the gap.", "At a charge of 0, it has 6 Sr at 3.01 to 3.14 Å, where Te had 6 Sr at 3.15 to 3.26 Å.", "HSE06 often makes so wide a gap too narrow, by a few tenths of an eV or, in the widest, by over 2 eV, so levels may lie further from one edge or both than is given, and one just inside the true gap may be missed."], "on_the_method": {"known_error": "This sort of defect wasn't checked systematically, but donors' levels deeper than 0.1 eV were 0.3 eV from measured ones on average, and anion vacancies' 0.5 eV."}}, "run_times": {"this_property": ["Our DFT code, r²SCAN single point, 2 runs (6 atoms): 6 s (48 k-points) and 10 s (192 k-points) on 4 vCPUs (AMD EPYC).", "Our DFT code, r²SCAN single point with band energies, 3 runs (6 atoms): from 8 s (48 k-points, bands at 24 k-points) to 13 s (48 k-points, bands at 78 k-points) on 4 vCPUs, summing to 31 s.", "Our DFT code, HSE06 single point with band energies (6 atoms, 48 k-points, bands at 2 k-points): 45 s on 16 vCPUs (Intel Xeon).", "Our DFT code, r²SCAN DFPT Γ-point phonons, permittivity and Born charges with their ground state (6 atoms, 72 k-points, further k-points of its own for the field's response): 37 s on 16 vCPUs (Intel Xeon).", "pydefect, finite-size charge corrections, 20 runs: 2 to 4 s each on 4 vCPUs (AMD EPYC), summing to 46 s.", "Its runs, timed or not, include those on the perfect crystal, and the semilocal search for the defect's structures."]}}